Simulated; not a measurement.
{"formula": "Ba4Cu3Zn", "space_group": "Pmm2", "property": "plasma frequency and Fermi velocity", "method": {"name": "r²SCAN", "program": "The DFT code and BoltzTraP2 26.3.1", "known_error": "In our tests on 28 metals, its plasma frequencies missed the measured ones by 13% in the median and were mostly too high, most of all in the magnets Fe and FeSn, at 1.7 and 2.6 times the measured."}, "notes": ["BoltzTraP2 interpolated the bands from 357 irreducible k-points. The sums over the Fermi surface are at 300 K, without spin–orbit coupling. The plasma frequency is Drude's, unscreened. All electrons are taken to have one mean free path λ, which isn't calculated. Correlations that make electrons heavier are left out."], "values": {"plasma_frequency_eV": 2.72, "rms_fermi_velocity_1e5_m_per_s": 3.77, "resistivity_times_mean_free_path_1e-16_ohm_m2": 27.1, "lowest_plasma_frequency_eV": 2.37, "highest_plasma_frequency_eV": 2.97, "resistivity_times_mean_free_path_along_best_axis_1e-16_ohm_m2": 23.9, "resistivity_times_mean_free_path_along_worst_axis_1e-16_ohm_m2": 33.8}, "structure": {"cell": {"a": 4.45, "b": 4.448, "c": 14.404}, "sites": [["Ba", "1a", 0, 0, 0], ["Ba", "1b", 0, 0.5, 0.4895], ["Ba", "1c", 0.5, 0, 0.7296], ["Ba", "1d", 0.5, 0.5, 0.2368], ["Cu", "1a", 0, 0, 0.3262], ["Cu", "1b", 0, 0.5, 0.8267], ["Cu", "1c", 0.5, 0, 0.4001], ["Zn", "1d", 0.5, 0.5, 0.9066]], "relaxed_in": "r²SCAN", "starting_structure": "a calculated one from the Alexandria database"}, "ground_state": {"method": "r²SCAN", "program": "dft", "energy_above_hull_meV_per_atom": 50, "magnetic_order": "none"}, "notes_on_the_results": {"notes": ["The plasma frequency is 2.97 eV along a, 2.79 along c and 2.37 along b, with a root mean square of 2.72. On their own k-mesh, these sums have 0.71 states per eV and atom at the Fermi level.", "The resistivity times λ is 23.9 × 10⁻¹⁶ Ω m² along c, 25.5 along a and 33.8 along b, with a harmonic mean of 27.1."]}, "run_times": {"this_property": ["r²SCAN single point with band energies (8 atoms, 168 k-points, bands at 66 k-points): 44 s on 4 vCPUs (AMD EPYC).", "r²SCAN single point with band energies, 4 runs (8 atoms, 168 k-points): from 18 s (bands at 144 k-points) to 40 s (bands at 320 k-points) on 16 vCPUs (AMD EPYC), summing to 2.0 min.", "BoltzTraP2, band interpolation and Boltzmann transport, 3 runs (8 atoms, 8 bands): from 4 s (66 irreducible k-points) to 4 s (357 irreducible k-points) on 4 vCPUs (AMD EPYC), summing to 12 s.", "Together these used 36 vCPU-minutes."]}}